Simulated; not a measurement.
{"formula": "In3AlSb4", "space_group": "P-43m", "property": "phonon-limited carrier mobility", "of": {"carriers": "holes"}, "method": {"name": "An attempt at the Boltzmann equation with all phonons and electron–phonon matrix elements in PBEsol at the structure given", "program": "ABINIT 10.8.3"}, "notes": ["The remaining notes are on the crystal's structure and ground state.", "Without spin–orbit coupling, a narrow gap in r²SCAN+rVV10 of a compound of Sb, Te, Hg or Tl can be too wide as well as too narrow.", "With spin–orbit coupling a gap in r²SCAN+rVV10 is usually too narrow, so it needn't be nearer the real one than the gap without."], "caution": "Some of these results are doubtful; see the notes after them.", "values": {"drift_mobility_300K_cm2_per_V_s": null}, "structure": {"cell": {"a": 6.427}, "sites": [["In", "3c", 0, 0.5, 0.5], ["Al", "1a", 0, 0, 0], ["Sb", "4e", 0.2415, 0.2415, 0.2415]], "relaxed_in": "r²SCAN+rVV10", "starting_structure": "an ordered model of a disordered alloy, made by putting other elements into a structure from the Materials Project or the Crystallography Open Database and relaxing it with the learned potential PET-OMat"}, "ground_state": {"method": "r²SCAN+rVV10", "program": "our DFT code", "energy_above_hull_meV_per_atom": 6, "magnetic_order": "none"}, "notes_on_the_results": {"notes": ["No value is given, since we calculate the scattering in PBEsol, in which this crystal's valence and conduction bands overlap or lie under 0.1 eV apart, or else meet once spin–orbit coupling is added.", "The remaining notes are on the crystal's structure and ground state.", "Another structure of this formula, one built by analogy with a form of In₃GaSb₄, in space group I-42m, lies 5 meV per atom below the crystal."], "on_the_method": {"known_error": "It leaves out defects, dopants, polarons and two-phonon scattering, and our tests, in which ten mobilities came out 0.7 to 3.2 times those measured, had no run that failed a check, as this one did."}}, "run_times": {"this_property": ["ABINIT, PBEsol search for band valleys with its ground state (8 atoms): 1.9 min on 32 vCPUs (AMD EPYC)."]}}